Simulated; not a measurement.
{"formula": "Bi6HfO8(PO4)2", "space_group": "C2", "property": "Seebeck coefficient against doping and temperature", "of": {"carriers": "holes"}, "method": {"name": "Boltzmann equation at a constant relaxation time, on HSE06's bands with spin–orbit coupling, as our own script fitted them to its levels and r²SCAN's", "program": "The DFT code and BoltzTraP2 26.3.1", "known_error": "In our only tests with gaps over 1 eV in r²SCAN, on three oxides and TiCoSb, whose gaps reach 2.2 eV, it fell short of all 14 measured coefficients, typically by a third."}, "notes": ["BoltzTraP2 interpolated the bands from 283 k-points that symmetry leaves distinct, and misses further points near the edges by about 1 meV.", "Each mass is that of one parabolic band with as many holes and the same conductivity or Seebeck coefficient.", "The values without an axis are for grains of all orientations side by side. In so low a symmetry the axes are the conductivity's principal ones, which are found anew at each doping and temperature.", "While one sign of carrier conducts, the coefficient depends on how the relaxation time changes with energy, and not on its length. The second set of values has scattering in proportion to the density of states, which in doped crystals missed measurements by more, nearly always falling short, and sometimes had the wrong sign.", "Doping only moves the Fermi level in the static crystal's bands, which is crude at 10²¹ per cm³. Phonon drag and polarons are left out, and whether the crystal can be so doped or so heated isn't calculated.", "The remaining notes are on the crystal's structure and ground state.", "With spin–orbit coupling a gap in r²SCAN is usually too narrow, so it needn't be nearer the real one than the gap without."], "caution": "Some of these results are doubtful; see the notes after them.", "structure": {"cell": {"a": 15.581, "b": 5.458, "c": 11.429, "beta": 132.78}, "sites": [["Bi", "4c", 0.0089, 0, 0.3503], ["Bi", "4c", 0.1654, 0.4974, 0.6786], ["Bi", "4c", 0.1799, 0.5556, 0.0174], ["Hf", "2a", 0, 0.9827, 0], ["P", "4c", 0.1326, 0.4794, 0.2774], ["O", "2b", 0, 0.2493, 0.5], ["O", "2b", 0, 0.7638, 0.5], ["O", "4c", 0.0507, 0.6972, 0.166], ["O", "4c", 0.0683, 0.2427, 0.172], ["O", "4c", 0.1383, 0.4644, 0.4144], ["O", "4c", 0.1465, 0.7367, 0.8189], ["O", "4c", 0.1474, 0.2304, 0.8142], ["O", "4c", 0.1529, 0.9294, 0.058], ["O", "4c", 0.2486, 0.5017, 0.318]], "relaxed_in": "r²SCAN", "starting_structure": "a guess, made by putting other elements into another crystal's structure, and relaxing or resizing it with learned potentials"}, "values": {"net_doping_per_cm3": [1e+18, 1e+19, 1e+20, 1e+21], "seebeck_coefficient_microvolt_per_K": {"300 K": [686, 489, 294, 116], "600 K": [760, 561, 363, 169], "900 K": [799, 601, 403, 207]}, "seebeck_coefficient_with_scattering_by_density_of_states_microvolt_per_K": {"300 K": [607, 409, 218, 80], "600 K": [719, 520, 324, 146], "900 K": [776, 577, 380, 192]}, "seebeck_coefficient_by_axis_microvolt_per_K": {"best conducting": {"300 K": [688, 490, 296, 120], "600 K": [754, 555, 357, 159], "900 K": [780, 582, 383, 183]}, "second": {"300 K": [646, 448, 254, 135], "600 K": [807, 609, 411, 219], "900 K": [858, 660, 462, 267]}, "third": {"300 K": [732, 534, 336, 77], "600 K": [718, 520, 322, 127], "900 K": [766, 568, 370, 177]}}, "conductivity_over_relaxation_time_1e18_per_ohm_m_s": {"300 K": [0.0082, 0.081, 0.79, 6.2], "600 K": [0.0055, 0.055, 0.54, 4.8], "900 K": [0.0044, 0.044, 0.43, 4.0]}, "conductivity_over_relaxation_time_by_axis_1e18_per_ohm_m_s": {"best conducting": {"300 K": [0.016, 0.16, 1.5, 12], "600 K": [0.011, 0.11, 1.1, 9.2], "900 K": [0.008, 0.08, 0.79, 7.1]}, "second": {"300 K": [0.0049, 0.049, 0.46, 3.6], "600 K": [0.0034, 0.034, 0.34, 3.3], "900 K": [0.0035, 0.035, 0.35, 3.5]}, "third": {"300 K": [0.0036, 0.036, 0.37, 2.7], "600 K": [0.0024, 0.024, 0.23, 1.7], "900 K": [0.0016, 0.016, 0.16, 1.3]}}, "fermi_level_below_the_valence_band_top_eV": {"300 K": [-0.14, -0.08, -0.02, 0.05], "600 K": [-0.35, -0.23, -0.11, 0.02], "900 K": [-0.57, -0.4, -0.22, -0.02]}, "conductivity_mass_in_electron_masses": {"300 K": [3.5, 3.5, 3.6, 4.5], "600 K": [5.1, 5.1, 5.2, 5.9], "900 K": [6.4, 6.4, 6.5, 7.1]}, "seebeck_mass_in_electron_masses": {"300 K": [4.5, 4.5, 4.5, 4.3], "600 K": [3.9, 3.9, 3.9, 3.6], "900 K": [3.6, 3.6, 3.5, 3.4]}, "highest_power_factor_over_relaxation_time_1e10_W_per_m_K2_s": {"300 K": 9.8, "600 K": 14, "900 K": 17}, "doping_at_that_power_factor_per_cm3": {"300 K": 5e+20, "600 K": 8e+20, "900 K": 1e+21}, "seebeck_coefficient_at_that_power_factor_microvolt_per_K": {"300 K": 171, "600 K": 185, "900 K": 207}, "gap_of_these_bands_eV": 3.78}, "ground_state": {"method": "r²SCAN", "program": "dft", "energy_above_hull_meV_per_atom": 0, "magnetic_order": "none"}, "notes_on_the_results": {"notes": ["The bands are r²SCAN's, corrected by a fit to HSE06's own levels at 36 k-points. Near the edges the fit misses a point that is left out of it by about 5 meV, on average.", "The bands have a gap of 3.78 eV, against a gap of 3.05 eV in r²SCAN with spin–orbit coupling.", "Within 0.3 eV of their top, the valence bands have maxima at Γ (one valley), at the zone-boundary point k = (0.5, 0.5, −0.5) (one valley, in one spin–orbit branch, 0.17 eV lower) and at the zone-boundary point k = (0.5, 0.5, −0.5) (2 valleys, 0.22 eV lower). Here k is in the reciprocal axes of the conventional cell. Valleys with a barrier of under 15 meV between them count as one. Where the coupling parts the spins, a valley that is named for a point may lie beside it.", "The highest power factor is sought among the dopings of 10¹⁷ to 10²¹ per cm³ that give the coefficient the carriers' own sign, and leave the Fermi level within 0.5 eV of the gap. At 900 K it is still rising at one of those limits.", "The remaining notes are on the crystal's structure and ground state.", "Without spin–orbit coupling, a wide gap in r²SCAN of an oxide of Bi is typically within about 10% of the measured edge of absorption."]}, "run_times": {"this_property": ["r²SCAN+SOC single point with band energies, 8 runs (25 atoms, 24 k-points): from 27 s (bands at 20 k-points) to 3.5 min (bands at 71 k-points) on 16 vCPUs, summing to 13 min.", "Gaussian-process model of a hybrid's correction to the bands, 3 runs: 2 to 4 s each on 4 vCPUs (AMD EPYC), summing to 9 s.", "HSE06+SOC single point with band energies, 4 runs (25 atoms, 12 k-points, light settings): from 3.8 min to 7.7 min (both of those: bands at 9 k-points) on 32 vCPUs (Intel Xeon), summing to 23 min.", "BoltzTraP2, band interpolation and Boltzmann transport (25 atoms, 34 bands, 283 irreducible k-points): 9 s on 4 vCPUs (AMD EPYC).", "BoltzTraP2, band interpolation and search for valleys (25 atoms, 34 bands, 283 irreducible k-points): 4 s on 4 vCPUs (AMD EPYC).", "Together these used 16 vCPU-hours."]}}